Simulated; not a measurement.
{"formula": "C30H20Co2N6O8", "space_group": "P-1", "property": "Bader charges", "method": {"name": "r²SCAN+rVV10, with Bader's analysis of the density", "program": "our DFT code", "known_error": "In our tests on over 100 crystals, our DFT code's and VASP's mean charges of an element differed by 0.01 e in the median, and by about 0.3 e at most, in perchlorates, where our DFT code's match a calculation with all the electrons."}, "notes": ["Sites are numbered by element in the order of the structure's list, and are given only where an element's atoms differ by 0.05 e or more.", "A Bader charge is not an oxidation state: in a salt it's usually smaller, and in an alloy it also counts how the atoms share the space.", "Our own script averages the atoms' charges, and gives any maximum of the density on a bond between two like atoms of a non-metal or metalloid to those atoms.", "The remaining notes are on the crystal's structure and ground state.", "Without a U, the gap in r²SCAN+rVV10 of a compound with moments on an open d shell can be several times too narrow.", "r²SCAN+rVV10 can choose the wrong magnetic order, or give one to a crystal that really has none."], "structure": {"cell": {"a": 8.927, "b": 8.988, "c": 9.386, "alpha": 100.98, "beta": 109.62, "gamma": 107.91}, "sites": [["Co", "2i", 0.1703, 0.3242, 0.04], ["C", "2i", 0.0621, 0.0125, 0.0859], ["C", "2i", 0.102, 0.5733, 0.8846], ["C", "2i", 0.1757, 0.0257, 0.6856], ["C", "2i", 0.204, 0.9244, 0.5755], ["C", "2i", 0.2286, 0.7432, 0.9028], ["C", "2i", 0.2642, 0.3719, 0.522], ["C", "2i", 0.2937, 0.5015, 0.6491], ["C", "2i", 0.3177, 0.1256, 0.8314], ["C", "2i", 0.3692, 0.923, 0.6087], ["C", "2i", 0.3939, 0.3152, 0.5295], ["C", "2i", 0.4473, 0.603, 0.3386], ["C", "2i", 0.4545, 0.5734, 0.7811], ["C", "2i", 0.4816, 0.1194, 0.8647], ["C", "2i", 0.4887, 0.9803, 0.2464], ["C", "2i", 0.4937, 0.2975, 0.0702], ["O", "2i", 0.0516, 0.4438, 0.1462], ["O", "2i", 0.0516, 0.8849, 0.1255], ["O", "2i", 0.1611, 0.4644, 0.8944], ["O", "2i", 0.165, 0.1581, 0.172], ["N", "2i", 0.3304, 0.238, 0.961], ["N", "2i", 0.4099, 0.7723, 0.9817], ["N", "2i", 0.4164, 0.4761, 0.2171], ["H", "2i", 0.0492, 0.0278, 0.6621], ["H", "2i", 0.0982, 0.8449, 0.4603], ["H", "2i", 0.1417, 0.3151, 0.4165], ["H", "2i", 0.1926, 0.5446, 0.6451], ["H", "2i", 0.2001, 0.7587, 0.7852], ["H", "2i", 0.2062, 0.838, 0.9731], ["H", "2i", 0.3373, 0.6352, 0.3272], ["H", "2i", 0.3714, 0.213, 0.4317], ["H", "2i", 0.3617, 0.9814, 0.224], ["H", "2i", 0.3863, 0.8454, 0.5174]], "relaxed_in": "r²SCAN+rVV10", "starting_structure": "a measured one from the Crystallography Open Database"}, "values": {"mean_charges_e": {"Co": 1.44, "C": 0.44, "O": -1.26, "N": -1.3, "H": 0.08}, "charges_of_unlike_sites_e": {"C1": 1.71, "C2": 1.79, "C3": -0.02, "C4": -0.05, "C5": 0.33, "C6": -0.01, "C7": 0.01, "C8": 0.45, "C9": -0.04, "C10": 0.0, "C11": 0.53, "C12": 0.55, "C13": 0.37, "C14": -0.02, "C15": 1.06, "H1": 0.09, "H2": 0.06, "H3": 0.09, "H4": 0.06, "H5": 0.08, "H6": 0.09, "H7": 0.1, "H8": 0.11, "H9": 0.1, "H10": 0.05}, "mean_basin_volumes_Å3": {"Co": 9.2, "C": 9.3, "O": 15.9, "N": 12.2, "H": 6.2}}, "ground_state": {"method": "r²SCAN+rVV10", "program": "our DFT code", "energy_above_hull_meV_per_atom": 195, "magnetic_order": "antiferromagnetic"}, "notes_on_the_results": {"notes": ["The basins leave out 3% of the cell, where the density is under 0.001 electrons per bohr³."]}, "run_times": {"this_property": ["Our DFT code, r²SCAN+rVV10 single point with Bader charges (66 atoms, 80 k-points, spin-polarised): 6.3 min on 16 vCPUs (AMD EPYC)."]}}